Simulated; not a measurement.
{"formula": "Te6O11Cl2", "space_group": "Cmcm", "property": "band gap", "method": {"name": "HSE06, without phonons or spin–orbit coupling, but for the values that name the coupling", "program": "dft", "known_error": "In our tests on crystals other than halides to which it gave 4 to 6 eV, HSE06 missed 14 measured band gaps by 0.4 eV on average, nearly always too narrow, and 28 edges of absorption by as much, either way."}, "notes": ["HSE06's band edges were sought on its k-mesh, at points where the ground state's bands lie at or near their edges, and where its own levels pointed to a narrower gap. So a place that symmetry doesn't fix is usually taken from those bands, and is only rough.", "The change that spin–orbit coupling makes to the gap is from HSE06 made self-consistent with it.", "HSE06's band edges weren't searched for again with the coupling, so its gap with that may really be narrower.", "Coordinates of k are in the reciprocal axes of the conventional cell."], "caution": "The crystal's structure or ground state is in some doubt; see the notes after the results.", "structure": {"cell": {"a": 11.728, "b": 6.833, "c": 15.199}, "sites": [["Te", "8f", 0, 0.0804, 0.139], ["Te", "16h", 0.1573, 0.3679, 0.5882], ["Cl", "8g", 0.1649, 0.3038, 0.25], ["O", "4c", 0, 0.9371, 0.25], ["O", "8f", 0, 0.4214, 0.6152], ["O", "16h", 0.1203, 0.0765, 0.5936], ["O", "16h", 0.1517, 0.3351, 0.0366]], "relaxed_in": "r²SCAN+rVV10", "starting_structure": "a measured one from the Crystallography Open Database"}, "values": {"band_gap_eV": 4.14, "gap_type": "indirect", "valence_top_at": "near k = (0.33, 0, 0)", "conduction_bottom_at": "zone-boundary point k = (0.5, 0.5, 0)", "least_direct_gap_eV": 4.2, "least_direct_gap_at": "Γ", "band_gap_with_spin_orbit_eV": 4.03, "least_direct_gap_with_spin_orbit_eV": 4.11}, "ground_state": {"method": "r²SCAN+rVV10", "program": "dft", "energy_above_hull_meV_per_atom": 0, "band_gap_eV": 3.49, "band_gap_with_spin_orbit_eV": 3.38, "magnetic_order": "none"}, "notes_on_the_results": {"notes": ["The remaining notes are on the crystal's structure and ground state.", "The crystal's relaxation began in space group P2_1/m with 38 atoms in the primitive cell, and ended within 0.03 Å of the higher symmetry of space group Cmcm.", "The ground state's band edges weren't searched for again with spin–orbit coupling, so its gap with that may be too wide."]}, "run_times": {"this_property": ["HSE06 single point with band energies, 2 runs (38 atoms, 10 k-points): 32 s (bands at 3 k-points) and 53 s (bands at 9 k-points) on 16 vCPUs (AMD EPYC).", "HSE06+SOC single point with band energies (38 atoms, 10 k-points, bands at 3 k-points): 2.5 min on 32 vCPUs (AMD EPYC).", "Together these used 1.7 vCPU-hours."]}}